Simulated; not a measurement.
{"formula": "Ba2Zr7O16", "space_group": "R-3", "property": "lattice thermal conductivity", "of": {"temperature_K": 300}, "method": {"name": "the phonons' Boltzmann equation with three-phonon, four-phonon and isotope scattering, and wave-like tunnelling between branches, on forces from r²SCAN", "program": "The DFT code, phono3py 4.13 and FourPhonon 1.3, with our own scripts for the force constants", "known_error": "In our test of r²SCAN near 300 K on 44 crystals that are bonded in three dimensions, it lay typically 13% above single crystals' measured values and 50% above polycrystals', and one in ten was off by a factor of 2."}, "notes": ["The crystal is taken as perfectly ordered, and any mixing of its elements on one kind of site, as in a solid solution, would usually lower the conductivity, and greatly if their masses differ widely.", "The conductivity is a mean over directions, for the perfect lattice as it is at 0 K, whether or not that survives to this temperature.", "The force constants were fitted to the forces in 56 randomly displaced supercells, with Born charges found by perturbation theory with r²SCAN.", "The strongest bonds set the cubic forces' share, which says little of a loosely held atom.", "The carriers' medians are weighted by the heat that each mode carries, and that of the free path needn't be the product of the other two. These medians follow whichever modes still carry the heat, so more scattering can raise them.", "Branches are counted from the lowest at each wavevector.", "The phonons' mesh has 225 wavevectors, and a listed mode's share of the heat is that of all its equivalent wavevectors together. The modes nearest Γ also stand for the longer waves that the mesh misses, so their shares, and those of the lowest frequencies, depend on the mesh.", "Tunnelling between branches is in the conductivity, and is left out of the shares of the heat and of the medians.", "The grains' walls are taken to scatter every phonon.", "An element's sites are numbered in the order in which the structure lists them.", "Wavevectors q are in the reciprocal axes of the conventional cell.", "The remaining notes are on the crystal's structure and ground state.", "The gap in r²SCAN is typically 20 to 30% too narrow, by our tests."], "structure": {"cell": {"a": 6.479, "c": 27.197}, "sites": [["Ba", "6c", 0, 0, 0.3337], ["Zr", "3a", 0, 0, 0], ["Zr", "18f", 0.0021, 0.3689, 0.8837], ["O", "6c", 0, 0, 0.2342], ["O", "6c", 0, 0, 0.4315], ["O", "18f", 0.0054, 0.2693, 0.9551], ["O", "18f", 0.0132, 0.2889, 0.1374]], "relaxed_in": "r²SCAN", "starting_structure": "a calculated one from the Materials Project"}, "values": {"conductivity_W_per_m_K": 4.9, "conductivity_by_axis_W_per_m_K": {"a": 4.5, "b": 4.5, "c": 5.9}, "isotopically_pure_conductivity_W_per_m_K": 5.0, "conductivity_in_100_nm_grains_W_per_m_K": 3.4, "frequency_below_which_heat_is_carried_in_100_nm_grains_cm-1": {"50%": 78, "90%": 216}, "percent_of_heat_by_the_lowest_three_branches_in_100_nm_grains": 70, "lattice_thermal_diffusivity_mm2_per_s": 2.0, "isochoric_heat_capacity_MJ_per_m3_K": 2.47, "heat_carriers": {"median_free_path_nm": 36, "median_speed_km_per_s": 3.5, "median_lifetime_ps": 9.1, "percent_of_heat_capacity_that_carries_half_the_heat": 0.53}, "frequency_below_which_heat_is_carried_cm-1": {"50%": 62, "90%": 162}, "percent_of_heat_by_frequency_cm-1": {"0 to 50": 40, "50 to 100": 43, "100 to 150": 7, "150 to 200": 3, "200 to 250": 2, "250 to 300": 1, "over 300": 4}, "percent_of_heat_by_branch": {"1": 19, "2": 36, "3": 25, "4": 3, "5": 3, "6": 1, "7 to 75": 14}, "modes_that_carry_the_most_heat": [{"branch": 3, "at": "q = (0, 0, 1/3)", "equivalent_wavevectors": 2, "frequency_cm-1": 31, "speed_km_per_s": 7.6, "lifetime_ps": 100, "percent_of_heat": 8.8}, {"branch": 2, "at": "q = (1/5, 0, 0)", "equivalent_wavevectors": 6, "frequency_cm-1": 47, "speed_km_per_s": 3.7, "lifetime_ps": 28, "percent_of_heat": 6.7}, {"branch": 2, "at": "q = (0, 1/5, 1/3)", "equivalent_wavevectors": 6, "frequency_cm-1": 49, "speed_km_per_s": 3.6, "lifetime_ps": 21, "percent_of_heat": 4.3}, {"branch": 2, "at": "q = (0, 0, 1/3)", "equivalent_wavevectors": 2, "frequency_cm-1": 16, "speed_km_per_s": 4.0, "lifetime_ps": 160, "percent_of_heat": 3.9}, {"branch": 1, "at": "q = (0, 0, 1/3)", "equivalent_wavevectors": 2, "frequency_cm-1": 16, "speed_km_per_s": 4.0, "lifetime_ps": 160, "percent_of_heat": 3.9}, {"branch": 2, "at": "q = (1/5, 0, 1/3)", "equivalent_wavevectors": 6, "frequency_cm-1": 48, "speed_km_per_s": 3.6, "lifetime_ps": 18, "percent_of_heat": 3.5}, {"branch": 3, "at": "q = (1/5, 0, 0)", "equivalent_wavevectors": 6, "frequency_cm-1": 77, "speed_km_per_s": 5.4, "lifetime_ps": 6.7, "percent_of_heat": 3.4}, {"branch": 3, "at": "q = (1/5, 0, 1/3)", "equivalent_wavevectors": 6, "frequency_cm-1": 82, "speed_km_per_s": 5.3, "lifetime_ps": 7.0, "percent_of_heat": 3.0}], "heat_capacity_weighted_anharmonic_linewidth_percent_of_frequency": 2.6, "cubic_forces_at_classical_thermal_displacements_percent_of_harmonic": 13, "four_phonon_percent_of_heat_carrying_phonons_scattering": 4, "tunnelling_percent_of_conductivity": 14}, "ground_state": {"method": "r²SCAN", "program": "dft", "energy_above_hull_meV_per_atom": 34, "magnetic_order": "none"}, "notes_on_the_results": {"notes": ["The conductivity would be 4% higher without four-phonon scattering, and unchanged in the relaxation-time approximation.", "Tunnelling isn't calculated again for the mean values without four-phonon scattering, with one isotope of each element and in grains, but is held at 0.69 W/(m K).", "By the fitted force constants, the lowest optical mode at Γ is 96 cm⁻¹, moving the atoms mostly perpendicular to c, with 60% of its kinetic energy on Ba and 31% on Zr (28% on Zr2); and the lowest mode of the waves that double the cell, at q = (0, 0, 3/2), is 66 cm⁻¹, moving the atoms mostly perpendicular to c, with 65% of its kinetic energy on Ba and 25% on Zr (14% on Zr1 and 11% on Zr2).", "A separate calculation of its harmonic spectrum, by frozen waves, found no imaginary mode at its own wavevectors."]}, "run_times": {"this_property": ["Drawing of randomly displaced supercells: 2 s on 4 vCPUs (Intel Xeon).", "r²SCAN single point, 58 runs: from 15 s (75 atoms, 4 k-points) to 4.2 min (125 atoms, 4 k-points) on 4 vCPUs, summing to 59 min.", "r²SCAN single point, 2 runs (125 atoms, 6 k-points): 3 s each on one H100 GPU.", "r²SCAN DFPT permittivity and Born charges with their ground state (25 atoms, 32 k-points, further k-points of its own for the field's response): 90 s on 4 vCPUs (Intel Xeon Platinum 8488C).", "phono3py and FourPhonon, phonon Boltzmann transport with three-phonon scattering and randomly sampled four-phonon processes, after a fit of force constants to given forces (25 atoms, 225 three-phonon q-points): 5.4 min on 16 vCPUs (Intel Xeon).", "Together these used 5.5 vCPU-hours and 6 s of an H100."]}}